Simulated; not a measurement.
{"subject": "A step of wet etching: the Si–N bond of Si(NHSiH₃)₂F–NHSiH₃, attacked in water by HF₂⁻ with NH₄⁺, with 3 further water molecules", "context": "The cluster is a free molecule that stands for one site of silicon nitride, with no lattice to hold it. The etchant is met in buffered HF. Clusters and etchants are crossed systematically, so this needn't be a workable etch, and one step's rate isn't a film's etch rate.", "cluster_smiles": "F[Si:1](N[SiH3])(N[SiH3])[NH:2][SiH3]", "etchant_smiles": "[F-:3].F.[NH4+]", "numbered_atoms": "1 is the centre, 2 leaves it, and 3 or an atom like it attacks. Protons on N, O, S and halogens are free to move, so the names are of the starting forms.", "total_charge": 0, "method": {"search": "A learned potential (OrbMol-v2), with a correction for the solvent that we fitted to DFT, searched at random for the complexes, intermediates and saddles, with protons passing directly or by way of the other molecules. It kept only paths on which the named etchant breaks the named bond, though a water may bind the centre too, and which leave the cluster's other bonds whole. So an attack by another of the molecules, on another bond or on a capping group may be faster. Most of that search ran on a quicker network that we taught to copy the potential, which then refined the lowest. All structures are closed shells, so no path by way of radicals, or of the solid's own electrons and holes, was searched.", "structures_and_vibrations": "B3LYP-D4 in PySCF, in a C-PCM continuum of water with SMD's radii (but at least 2 Å for metals), then converged the lowest candidates, followed each saddle downhill to both its ends by relaxations in short steps, and gave the vibrations, by differences of its forces. Its basis is def2-SVP on H to F, and def2-TZVP on heavier atoms without the main groups' f functions, with diffuse functions on N, chalcogens and halogens. Every structure, vibration and energy here is from DFT or beyond. ", "energies": "Final energies are single points by PySCF, in the def2-TZVPD basis with density fitting, in SMD's continuum of water at 25 °C, with SMD18's radii for Br and I and at least 2 Å for each metal. Elements past Kr have def2's scalar-relativistic core potentials, and there is no other relativity, no spin–orbit coupling and no counterpoise correction. The second continuum is C-PCM, with 1.2 times the van der Waals radii (1.32 Å for H, and at least 2.4 Å for metals) and no surface tensions. The values in a vacuum are on the same structures. There most ions with two or more negative charges don't bind their last electrons, which only the basis holds in. CCSD(T) is a composite estimate of its basis limit in a vacuum, with ωB97M-V's solvation energy added: Hartree–Fock in quadruple zeta, MP2's correlation extrapolated from triple and quadruple zeta (both by PySCF), and Psi4's DLPNO-CCSD(T) less its local MP2 in triple zeta, with its normal cut-offs, but for a tight one on pairs and looser ones on triples. The bases are jun-cc-pV(n+d)Z for H, B to F and Al to Cl, cc-pwCVnZ for the d block, and aug-cc-pwCVnZ less its highest diffuse shell for the heavier p block, with core potentials from Cu on. The d block's outer cores and the heavier p block's d shells are correlated, and other cores are frozen. On 14 small reactions of ours, the local approximation was 0.014 eV (0.6% of their mean size) from canonical CCSD(T) on average, and at most 0.04 eV (3%), and bound every complex a little too weakly.", "charges_and_bond_orders": "Charges, Wiberg's bond orders (both in intrinsic atomic orbitals) and frontier levels are ωB97M-V's in SMD. Atoms are numbered by their lines in that point's own structure, and angles are in degrees.", "free_energies": "A free energy adds to each method's energy the zero-point and thermal terms of a rigid rotor and harmonic oscillator, with Grimme's free-rotor entropy for soft modes, at 1 mol/L. Each state is the lowest arrangement that was found for it, with no symmetry number or entropy of conformers, so values are for one bond. Changes of conformer and of hydrogen bonds, the moves of protons away from an intermediate's centre or within the reactants' and products' complexes, and a metal's uptake of water are all taken to be fast.", "barriers_and_rates": "The barrier is the largest rise in free energy along the path, from the separate reactants, their complex, or any intermediate that is reached before that rise's top. B3LYP-D4, with estimated thermal terms, judges which minima off the path are so reached. But where such a minimum seemed deep enough to raise the barrier, and its way in lay within about 30 kJ/mol of that top, ωB97M-V at 25 °C settles it for all methods. Every method's barrier is along the path that is lowest by ωB97M-V, which needn't be its own lowest. Rates are Eyring's, with no tunnelling or recrossing. The continuum is that of pure water at 25 °C at every temperature, which is a rough stand-in for a hot or concentrated bath, and its own entropy is counted in the energy. Bringing molecules together costs a gas's entropy here, so a barrier from the separate reactants probably grows too fast with temperature, by roughly 15 kJ/mol in 100 K, and these rates give no reliable activation energy."}, "known_errors": "These calculations missed their check against measurements, in every method. On 31 measured rates of molecules in water, ωB97M-V's barriers are 13 kJ/mol (17%) off on average, which is over a hundredfold in rate. It orders 49 of 53 clearly different pairs of molecules' rates rightly, but its differences are about as far off as the measured ones are large. Against 19 etch rates of Si, Ge and their compounds, each taken as one site's barrier, it's 27 kJ/mol (30%) off, and orders only 16 of 21 clear pairs rightly, so it doesn't predict selectivities. Its 22 activation energies are 30 kJ/mol (51%) too low on average. No molecule tested an oxidation, fluoride's attack on Si, or any bond of Si or Ge but Si–O, and nothing tested HfO₂, ZrO₂, a low-k film or any III–V compound but AlN. For Si–N bonds, ωB97M-V's barriers are 38 kJ/mol (40%) too low on average against six etch rates of silicon nitride, and they wrongly make it faster than silica in dilute HF. In our own tests, three new searches in place of the one, with an earlier and less thorough way of following them up, moved 102 barriers by 4 kJ/mol (6%) on average, 13 of them by over 10, and by at most 26. Converging and vibrating the structures again in a triple-zeta basis on every atom moved 21 smaller cases' barriers by 1.2 kJ/mol (1.4%) on average, and by at most 4. The forces leave out the grid's response. Adding it, on a finer grid, moved 34 structures' free energies by 0.3 kJ/mol on average (0.4% of a typical barrier), and by at most 3.", "separate_reactants": {"about": "The zero of every level is the cluster alone at 1 mol/L, and the etchant together with its waters at 1 mol/L, each in the continuum. That leaves out the coming together of HF₂⁻ and NH₄⁺ from a dilute bath, whose free energy is +11 kJ/mol by ωB97M-V at 1 mol/L, from three waters round each.", "cluster": {"centre": "Si2", "centre's_charge": 1.86, "centre's_neighbours": [{"atoms": "Si2–N7", "group": "NH(Si), which leaves", "length_ang": 1.703, "bond_order": 0.79, "charge": -1.2, "hydrogen_bonds_accepted": 0}, {"atoms": "Si2–F1", "group": "F", "length_ang": 1.627, "bond_order": 0.61, "charge": -0.59, "hydrogen_bonds_accepted": 0, "angle_from_the_leaving_atom": 109}, {"atoms": "Si2–N3", "group": "NH(Si)", "length_ang": 1.703, "bond_order": 0.79, "charge": -1.2, "hydrogen_bonds_accepted": 0, "angle_from_the_leaving_atom": 111}, {"atoms": "Si2–N5", "group": "NH(Si)", "length_ang": 1.704, "bond_order": 0.79, "charge": -1.2, "hydrogen_bonds_accepted": 0, "angle_from_the_leaving_atom": 110}], "highest_filled_eV": -10.02, "lowest_empty_eV": 0.86}, "etchant_with_its_waters": {"molecules": "HF₂⁻ + NH₄⁺ + 3 H₂O", "highest_filled_eV": -11.541}}, "mechanism": "associative: the centre takes a new group, and the bond breaks afterwards", "lowest_path_found": [{"point": "the reactants' complex", "molecules": "Si₄H₁₂N₃F + HF₂⁻ + NH₄⁺ + 3 H₂O", "free_energy_at_25_C_kJ_per_mol": {"ωB97M-V": 29.5, "PBE0-D3(BJ)": 26.7, "r²SCAN-D4": 25.8, "LC-ωPBE-D3(BJ)": 31.2, "ωB97M-V in C-PCM": 33.2}, "energy_without_thermal_terms_by_ωB97M-V_kJ_per_mol": -26.6, "centre": "Si2", "centre's_charge": 1.83, "centre's_neighbours": [{"atoms": "Si2–N7", "group": "NH(Si), which leaves", "length_ang": 1.703, "bond_order": 0.8, "charge": -1.2, "hydrogen_bonds_accepted": 0}, {"atoms": "Si2–F1", "group": "F", "length_ang": 1.628, "bond_order": 0.61, "charge": -0.59, "hydrogen_bonds_accepted": 0, "angle_from_the_leaving_atom": 103}, {"atoms": "Si2–N3", "group": "NH(Si)", "length_ang": 1.717, "bond_order": 0.77, "charge": -1.19, "hydrogen_bonds_accepted": 1, "angle_from_the_leaving_atom": 118}, {"atoms": "Si2–N5", "group": "NH(Si)", "length_ang": 1.701, "bond_order": 0.81, "charge": -1.19, "hydrogen_bonds_accepted": 0, "angle_from_the_leaving_atom": 110}]}, {"point": "saddle 1", "what": "Between the two ends of its descents, Si2–F9 forms.", "unstable_mode_per_cm": "75i", "that_mode_mostly_changes": ["Si2–F9"], "free_energy_at_25_C_kJ_per_mol": {"ωB97M-V": 49.1, "PBE0-D3(BJ)": 50.8, "r²SCAN-D4": 40.1, "LC-ωPBE-D3(BJ)": 52.6, "ωB97M-V in C-PCM": 57.2}, "energy_without_thermal_terms_by_ωB97M-V_kJ_per_mol": -17.5, "centre": "Si2", "centre's_charge": 1.82, "centre's_neighbours": [{"atoms": "Si2–N7", "group": "NH(Si), which leaves", "length_ang": 1.713, "bond_order": 0.78, "charge": -1.19, "hydrogen_bonds_accepted": 0}, {"atoms": "Si2–F1", "group": "F", "length_ang": 1.669, "bond_order": 0.54, "charge": -0.61, "hydrogen_bonds_accepted": 0, "angle_from_the_leaving_atom": 103}, {"atoms": "Si2–N3", "group": "NH(Si)", "length_ang": 1.734, "bond_order": 0.75, "charge": -1.16, "hydrogen_bonds_accepted": 1, "angle_from_the_leaving_atom": 115}, {"atoms": "Si2–N5", "group": "NH(Si)", "length_ang": 1.71, "bond_order": 0.8, "charge": -1.18, "hydrogen_bonds_accepted": 0, "angle_from_the_leaving_atom": 114}, {"atoms": "Si2–F9", "group": "F", "length_ang": 2.354, "bond_order": 0.14, "charge": -0.64, "hydrogen_bonds_accepted": 2, "angle_from_the_leaving_atom": 86}]}, {"point": "intermediate 1", "what": "an adduct", "molecules": "Si₄H₁₂N₃F₂⁻ + HF + NH₄⁺ + 3 H₂O", "free_energy_at_25_C_kJ_per_mol": {"ωB97M-V": 16.7, "PBE0-D3(BJ)": 23.7, "r²SCAN-D4": 11.3, "LC-ωPBE-D3(BJ)": 23.2, "ωB97M-V in C-PCM": 25.3}, "energy_without_thermal_terms_by_ωB97M-V_kJ_per_mol": -55.8, "centre": "Si2", "centre's_charge": 1.81, "centre's_neighbours": [{"atoms": "Si2–N7", "group": "NH(Si), which leaves", "length_ang": 1.728, "bond_order": 0.76, "charge": -1.17, "hydrogen_bonds_accepted": 0}, {"atoms": "Si2–F1", "group": "F", "length_ang": 1.746, "bond_order": 0.43, "charge": -0.62, "hydrogen_bonds_accepted": 0, "angle_from_the_leaving_atom": 90}, {"atoms": "Si2–N3", "group": "NH(Si)", "length_ang": 1.795, "bond_order": 0.64, "charge": -1.1, "hydrogen_bonds_accepted": 1, "angle_from_the_leaving_atom": 118}, {"atoms": "Si2–N5", "group": "NH(Si)", "length_ang": 1.747, "bond_order": 0.73, "charge": -1.16, "hydrogen_bonds_accepted": 1, "angle_from_the_leaving_atom": 121}, {"atoms": "Si2–F9", "group": "F", "length_ang": 1.767, "bond_order": 0.44, "charge": -0.62, "hydrogen_bonds_accepted": 2, "angle_from_the_leaving_atom": 92}]}, {"point": "saddle 2", "what": "Between the two ends of its descents, H27 moves from O14 to N7 and H36 moves from F9 to O14.", "unstable_mode_per_cm": "341i", "that_mode_mostly_changes": ["N7–H27", "O14–H27"], "free_energy_at_25_C_kJ_per_mol": {"ωB97M-V": 29.0, "PBE0-D3(BJ)": 30.3, "r²SCAN-D4": 16.9, "LC-ωPBE-D3(BJ)": 32.1, "ωB97M-V in C-PCM": 36.6}, "energy_without_thermal_terms_by_ωB97M-V_kJ_per_mol": -38.0, "centre": "Si2", "centre's_charge": 1.82, "centre's_neighbours": [{"atoms": "Si2–N7", "group": "NH(Si), which leaves", "length_ang": 1.801, "bond_order": 0.62, "charge": -1.11, "hydrogen_bonds_accepted": 1}, {"atoms": "Si2–F1", "group": "F", "length_ang": 1.76, "bond_order": 0.42, "charge": -0.62, "hydrogen_bonds_accepted": 0, "angle_from_the_leaving_atom": 88}, {"atoms": "Si2–N3", "group": "NH(Si)", "length_ang": 1.734, "bond_order": 0.75, "charge": -1.18, "hydrogen_bonds_accepted": 0, "angle_from_the_leaving_atom": 117}, {"atoms": "Si2–N5", "group": "NH(Si)", "length_ang": 1.734, "bond_order": 0.76, "charge": -1.18, "hydrogen_bonds_accepted": 0, "angle_from_the_leaving_atom": 119}, {"atoms": "Si2–F10", "group": "F", "length_ang": 1.748, "bond_order": 0.46, "charge": -0.64, "hydrogen_bonds_accepted": 1, "angle_from_the_leaving_atom": 90}], "other_changing_bonds": [{"atoms": "N7–H27", "length_ang": 1.46, "bond_order": 0.29}, {"atoms": "F9–H36", "length_ang": 1.312, "bond_order": 0.27}, {"atoms": "O14–H27", "length_ang": 1.109, "bond_order": 0.54}, {"atoms": "O14–H36", "length_ang": 1.081, "bond_order": 0.56}]}, {"point": "intermediate 2", "what": "an adduct", "molecules": "Si₄H₁₃N₃F₂ + F⁻ + NH₄⁺ + 3 H₂O", "free_energy_at_25_C_kJ_per_mol": {"ωB97M-V": -0.6, "PBE0-D3(BJ)": 6.4, "r²SCAN-D4": -5.0, "LC-ωPBE-D3(BJ)": 3.3, "ωB97M-V in C-PCM": 9.9}, "energy_without_thermal_terms_by_ωB97M-V_kJ_per_mol": -80.3, "note": "It's the same molecule as intermediate 3, but for its conformer and any protons away from the centre, with a like group named as the one that leaves. So no saddle need be crossed between them.", "centre": "Si2", "centre's_charge": 1.83, "centre's_neighbours": [{"atoms": "Si2–N7", "group": "NH₂(Si), which leaves", "length_ang": 1.859, "bond_order": 0.53, "charge": -0.96, "hydrogen_bonds_accepted": 0}, {"atoms": "Si2–F1", "group": "F", "length_ang": 1.73, "bond_order": 0.45, "charge": -0.63, "hydrogen_bonds_accepted": 0, "angle_from_the_leaving_atom": 88}, {"atoms": "Si2–N3", "group": "NH(Si)", "length_ang": 1.733, "bond_order": 0.77, "charge": -1.16, "hydrogen_bonds_accepted": 1, "angle_from_the_leaving_atom": 117}, {"atoms": "Si2–N5", "group": "NH(Si)", "length_ang": 1.723, "bond_order": 0.78, "charge": -1.17, "hydrogen_bonds_accepted": 0, "angle_from_the_leaving_atom": 114}, {"atoms": "Si2–F9", "group": "F", "length_ang": 1.733, "bond_order": 0.47, "charge": -0.63, "hydrogen_bonds_accepted": 1, "angle_from_the_leaving_atom": 88}]}, {"point": "saddle 3", "what": "Between the two ends of its descents, Si2–N7 breaks.", "unstable_mode_per_cm": "58i", "that_mode_mostly_changes": ["Si2–N7"], "free_energy_at_25_C_kJ_per_mol": {"ωB97M-V": 18.7, "PBE0-D3(BJ)": 28.0, "r²SCAN-D4": 15.1, "LC-ωPBE-D3(BJ)": 27.8, "ωB97M-V in C-PCM": 25.4}, "energy_without_thermal_terms_by_ωB97M-V_kJ_per_mol": -52.3, "centre": "Si2", "centre's_charge": 1.91, "centre's_neighbours": [{"atoms": "Si2–N7", "group": "NH₂(Si), which leaves", "length_ang": 2.662, "bond_order": 0.13, "charge": -0.99, "hydrogen_bonds_accepted": 0}, {"atoms": "Si2–F1", "group": "F", "length_ang": 1.616, "bond_order": 0.62, "charge": -0.57, "hydrogen_bonds_accepted": 0, "angle_from_the_leaving_atom": 76}, {"atoms": "Si2–N3", "group": "NH(Si)", "length_ang": 1.701, "bond_order": 0.8, "charge": -1.19, "hydrogen_bonds_accepted": 0, "angle_from_the_leaving_atom": 82}, {"atoms": "Si2–N5", "group": "NH(Si)", "length_ang": 1.703, "bond_order": 0.81, "charge": -1.19, "hydrogen_bonds_accepted": 1, "angle_from_the_leaving_atom": 81}, {"atoms": "Si2–F9", "group": "F", "length_ang": 1.644, "bond_order": 0.57, "charge": -0.6, "hydrogen_bonds_accepted": 0, "angle_from_the_leaving_atom": 174}]}, {"point": "the products' complex", "molecules": "Si₃H₈N₂F₃⁻ + SiH₅N + NH₄⁺ + 3 H₂O", "free_energy_at_25_C_kJ_per_mol": {"ωB97M-V": -41.3, "PBE0-D3(BJ)": -29.8, "r²SCAN-D4": -43.8, "LC-ωPBE-D3(BJ)": -29.8, "ωB97M-V in C-PCM": -38.3}, "energy_without_thermal_terms_by_ωB97M-V_kJ_per_mol": -111.9, "centre": "Si2", "centre's_charge": 1.89, "centre's_neighbours": [{"atoms": "Si2–N7", "group": "NH₂(Si), which leaves", "length_ang": 3.936, "bond_order": 0, "charge": -1.0, "hydrogen_bonds_accepted": 1}, {"atoms": "Si2–F1", "group": "F", "length_ang": 1.731, "bond_order": 0.46, "charge": -0.63, "hydrogen_bonds_accepted": 0}, {"atoms": "Si2–N3", "group": "NH(Si)", "length_ang": 1.725, "bond_order": 0.77, "charge": -1.18, "hydrogen_bonds_accepted": 0}, {"atoms": "Si2–N5", "group": "NH(Si)", "length_ang": 1.744, "bond_order": 0.73, "charge": -1.17, "hydrogen_bonds_accepted": 1}, {"atoms": "Si2–F9", "group": "F", "length_ang": 1.738, "bond_order": 0.47, "charge": -0.63, "hydrogen_bonds_accepted": 1}, {"atoms": "Si2–F10", "group": "F", "length_ang": 1.657, "bond_order": 0.57, "charge": -0.6, "hydrogen_bonds_accepted": 0}]}], "barrier": {"at_25_C_kJ_per_mol": {"ωB97M-V": 49.1, "PBE0-D3(BJ)": 50.8, "r²SCAN-D4": 40.1, "LC-ωPBE-D3(BJ)": 52.6, "ωB97M-V in C-PCM": 57.2}, "range_over_the_methods_kJ_per_mol": 17.1, "that_range_as_percent_of_ωB97M-V's_barrier": 35, "by_ωB97M-V_it_runs": "from the separate reactants to saddle 1", "its_parts_by_ωB97M-V_kJ_per_mol": {"energy_in_a_vacuum": -11.9, "the_continuum": -5.6, "zero_point_energy": 9.0, "thermal_enthalpy": -2.8, "minus_T_times_entropy": 60.4}, "the_same_rise_by_the_structures'_B3LYP-D4_kJ_per_mol": 55.7}, "rates": [{"celsius": 25, "barrier_by_ωB97M-V_kJ_per_mol": 49.1, "log10_of_the_rate_per_second_with_1_mol_per_L_of_etchant_with_its_parts_together": {"ωB97M-V": 4.2, "PBE0-D3(BJ)": 3.9, "r²SCAN-D4": 5.8, "LC-ωPBE-D3(BJ)": 3.6, "ωB97M-V in C-PCM": 2.8}}, {"celsius": 80, "barrier_by_ωB97M-V_kJ_per_mol": 60.7, "log10_of_the_rate_per_second_with_1_mol_per_L_of_etchant_with_its_parts_together": {"ωB97M-V": 3.9, "PBE0-D3(BJ)": 3.6, "r²SCAN-D4": 5.2, "LC-ωPBE-D3(BJ)": 3.4, "ωB97M-V in C-PCM": 2.7}}], "other_minima": [{"point": "intermediate 3", "what": "an adduct", "molecules": "Si₄H₁₃N₃F₂ + F⁻ + NH₄⁺ + 3 H₂O", "free_energy_at_25_C_kJ_per_mol": {"ωB97M-V": -2.9, "PBE0-D3(BJ)": 4.1, "r²SCAN-D4": -6.4, "LC-ωPBE-D3(BJ)": 0.4, "ωB97M-V in C-PCM": 9.5}, "energy_without_thermal_terms_by_ωB97M-V_kJ_per_mol": -82.8, "note": "It's the same molecule as intermediate 2, but for its conformer and any protons away from the centre, with a like group named as the one that leaves. So no saddle need be crossed between them.", "centre": "Si2", "centre's_charge": 1.83, "centre's_neighbours": [{"atoms": "Si2–N7", "group": "NH(Si), which leaves", "length_ang": 1.734, "bond_order": 0.77, "charge": -1.16, "hydrogen_bonds_accepted": 1}, {"atoms": "Si2–F1", "group": "F", "length_ang": 1.763, "bond_order": 0.41, "charge": -0.62, "hydrogen_bonds_accepted": 1, "angle_from_the_leaving_atom": 89}, {"atoms": "Si2–N3", "group": "NH₂(Si)", "length_ang": 1.86, "bond_order": 0.53, "charge": -0.96, "hydrogen_bonds_accepted": 0, "angle_from_the_leaving_atom": 116}, {"atoms": "Si2–N5", "group": "NH(Si)", "length_ang": 1.723, "bond_order": 0.78, "charge": -1.17, "hydrogen_bonds_accepted": 0, "angle_from_the_leaving_atom": 129}, {"atoms": "Si2–F9", "group": "F", "length_ang": 1.705, "bond_order": 0.5, "charge": -0.65, "hydrogen_bonds_accepted": 0, "angle_from_the_leaving_atom": 93}]}], "net_reaction": {"about": "That bond's reaction with the neutral reagent, between separate molecules in the continuum with no explicit water, each at 1 mol/L but for water, which is pure. Against eight measured equilibria, ωB97M-V's net reactions are 28 kJ/mol (109%) too favourable for the four in which HF replaces a borate's OH, and 6 (47%) off on average for the rest. Against the NBS tables (Wagman et al., J. Phys. Chem. Ref. Data 11, Suppl. 2, 1982), ωB97M-V in SMD hydrates a lone HF 14 kJ/mol (43%) too weakly, and a water 4 kJ/mol (16%) too strongly, which by itself makes the side with HF too high.", "smiles": "F + F[Si](N[SiH3])(N[SiH3])N[SiH3] >> F[Si](F)(N[SiH3])N[SiH3] + N[SiH3]", "free_energy_at_25_C_kJ_per_mol": {"ωB97M-V": -67.5, "PBE0-D3(BJ)": -61.6, "r²SCAN-D4": -72.6, "LC-ωPBE-D3(BJ)": -59.2, "CCSD(T)": -67.9, "ωB97M-V in C-PCM": -68.1}, "energy_without_thermal_terms_by_ωB97M-V_kJ_per_mol": -60.4}, "other_saddles_or_held_points": {"about": "These are the structures' own B3LYP-D4 energies, with no thermal terms, above the reactants' complex. None is on the paths above.", "list": [{"between": ["the reactants' complex", "intermediate 2"], "is_a_saddle": true, "energy_kJ_per_mol": 18.9, "changing_bonds_ang": ["Si–F 2.57"]}, {"between": ["the reactants' complex", "intermediate 3"], "is_a_saddle": true, "energy_kJ_per_mol": 30.6, "changing_bonds_ang": ["Si–F 2.72"]}]}, "starts_in_the_search": 9667, "series": ["SiF–NHSiH₃, with F or NHSiH₃ on the centre, in which what changes is the number of NHSiH₃ groups on the centre", "Si(NHSiH₃)₂F–NHSiH₃ with each etchant"], "structures_ang": {"the separate cluster": ["F 2.335 0.497 1.567", "Si 1.005 0.212 0.675", "N 0.763 -1.472 0.594", "Si -0.725 -2.318 0.884", "N 1.253 0.856 -0.883", "Si 0.947 0.055 -2.392", "N -0.323 0.971 1.425", "Si -1.495 1.994 0.653", "H 1.566 -2.056 0.354", "H -1.124 -2.294 2.315", "H -0.524 -3.727 0.468", "H -1.836 -1.725 0.099", "H 1.613 1.810 -0.951", "H 1.922 -1.033 -2.667", "H 1.054 1.072 -3.465", "H -0.410 -0.544 -2.410", "H -0.460 0.817 2.426", "H -0.924 3.302 0.241", "H -2.584 2.236 1.629", "H -2.053 1.347 -0.560"], "the reactants' complex": ["F -1.375 0.195 -0.498", "Si 0.159 -0.002 -1.008", "N 0.682 -1.476 -0.300", "Si 1.831 -2.613 -0.945", "N 0.242 -0.144 -2.702", "Si 0.511 1.133 -3.849", "N 0.931 1.431 -0.507", "Si 2.619 1.813 -0.539", "F 0.898 1.163 3.192", "F 0.485 -0.997 2.553", "N -2.221 -1.218 2.205", "O -0.694 2.728 1.714", "O -3.131 1.469 1.964", "O -1.942 -2.855 -0.160", "H 0.684 -1.423 0.732", "H 1.912 -3.756 -0.003", "H 3.194 -2.045 -1.115", "H 1.363 -3.089 -2.268", "H -0.001 -1.048 -3.111", "H 0.411 0.538 -5.203", "H -0.490 2.223 -3.719", "H 1.854 1.742 -3.680", "H 0.357 2.034 0.097", "H 3.296 0.794 -1.375", "H 3.219 1.797 0.821", "H 2.857 3.161 -1.116", "H 0.714 0.130 2.884", "H -2.710 -1.670 2.983", "H -2.310 -1.804 1.351", "H -2.615 -0.262 2.052", "H -1.203 -1.137 2.427", "H -0.652 3.644 2.027", "H -0.093 2.218 2.309", "H -2.288 1.974 1.852", "H -3.640 1.648 1.159", "H -1.030 -2.503 -0.272", "H -1.823 -3.794 0.048"], "saddle 1": ["F 0.985 -1.766 -2.619", "Si 0.854 -0.865 -1.220", "N -0.518 -1.705 -0.574", "Si -1.116 -3.225 -1.189", "N 2.447 -1.077 -0.637", "Si 3.188 -0.578 0.846", "N 0.521 0.715 -1.795", "Si 1.671 1.928 -2.215", "F 0.758 0.064 0.940", "F -2.205 2.185 -1.151", "N -0.347 2.439 0.950", "O -2.800 0.002 -0.485", "O -0.601 -0.761 2.997", "O -3.051 0.050 2.160", "H -0.588 -1.617 0.440", "H -1.699 -3.040 -2.538", "H -0.079 -4.286 -1.268", "H -2.178 -3.680 -0.258", "H 3.050 -1.624 -1.251", "H 3.248 0.886 1.071", "H 2.715 -1.262 2.075", "H 4.611 -1.014 0.684", "H -0.454 1.016 -1.800", "H 1.014 2.915 -3.109", "H 2.831 1.323 -2.915", "H 2.204 2.675 -1.042", "H -2.501 1.174 -0.857", "H -0.823 2.575 1.848", "H 0.343 3.186 0.826", "H 0.133 1.490 0.936", "H -1.046 2.481 0.183", "H -2.924 0.027 0.511", "H -2.003 -0.576 -0.624", "H -0.255 -0.353 3.805", "H -0.008 -0.446 2.263", "H -2.164 -0.207 2.530", "H -3.213 0.949 2.484"], "intermediate 1": ["F -0.967 -1.827 -1.040", "Si -0.192 -0.292 -0.733", "N 1.002 -0.659 -2.021", "Si 0.700 -1.873 -3.264", "N -1.691 0.527 -1.102", "Si -3.131 -0.189 -1.754", "N 0.183 -0.801 0.875", "Si -0.251 -2.290 1.624", "F 0.607 1.265 -0.491", "F 3.107 -1.368 -0.873", "N -0.062 2.615 1.911", "O 3.188 1.064 0.531", "O -2.485 1.144 1.702", "O 2.071 1.135 3.047", "H 1.372 0.205 -2.429", "H 0.828 -3.229 -2.689", "H 1.760 -1.690 -4.288", "H -0.615 -1.724 -3.926", "H -1.609 1.532 -1.250", "H -2.939 -0.897 -3.044", "H -3.755 -1.138 -0.799", "H -4.091 0.923 -1.989", "H 0.745 -0.177 1.448", "H 0.348 -3.488 0.978", "H -1.719 -2.513 1.689", "H 0.258 -2.237 3.022", "H 2.206 -1.092 -1.338", "H 0.213 2.533 0.922", "H -0.135 3.600 2.183", "H 0.670 2.132 2.480", "H -0.987 2.140 2.011", "H 3.355 0.169 0.175", "H 2.334 1.300 0.116", "H -2.283 0.886 0.773", "H -3.290 1.680 1.641", "H 2.658 1.554 3.694", "H 2.597 1.081 2.210"], "saddle 2": ["F 1.942 0.705 1.654", "Si 0.440 1.173 0.866", "N 1.350 2.181 -0.213", "Si 3.061 2.354 -0.278", "N -0.179 1.705 2.396", "Si 0.674 1.829 3.887", "N 0.213 -0.549 0.391", "Si 0.907 -1.844 1.361", "F -0.768 -1.098 -3.400", "F -1.055 1.597 0.066", "N -2.537 0.339 -1.920", "O -1.524 -3.286 -2.094", "O -2.770 -1.843 -0.131", "O 1.132 -0.701 -2.002", "H 0.819 2.689 -0.916", "H 3.365 3.285 -1.400", "H 3.784 1.083 -0.551", "H 3.656 2.939 0.953", "H -1.128 2.075 2.393", "H 1.100 0.522 4.452", "H 1.886 2.687 3.812", "H -0.253 2.456 4.870", "H -0.773 -0.756 0.197", "H 2.344 -2.011 1.050", "H 0.199 -3.091 0.970", "H 0.725 -1.649 2.817", "H 0.762 -0.652 -0.958", "H -2.893 -0.407 -1.285", "H -2.000 1.003 -1.335", "H -1.897 -0.117 -2.611", "H -3.308 0.818 -2.394", "H -1.264 -2.521 -2.665", "H -2.095 -3.839 -2.648", "H -3.581 -2.266 0.188", "H -2.382 -2.473 -0.789", "H 0.294 -0.891 -2.657", "H 1.751 -1.446 -2.079"], "intermediate 2": ["F -0.032 0.058 -2.195", "Si 0.750 -0.648 -0.822", "N 1.917 0.633 -0.824", "Si 2.218 1.724 -2.143", "N 0.804 -2.171 -1.627", "Si 0.320 -2.525 -3.249", "N -0.814 -0.350 0.137", "Si -1.909 -1.777 0.334", "F 1.433 -1.335 0.615", "F -0.672 0.837 2.641", "N 1.465 -0.527 3.281", "O 0.859 2.582 1.278", "O -2.940 1.983 2.029", "O -2.516 1.819 -0.672", "H 2.698 0.506 -0.179", "H 3.458 2.470 -1.803", "H 1.120 2.706 -2.314", "H 2.436 1.042 -3.443", "H 1.229 -2.939 -1.111", "H 1.060 -1.736 -4.268", "H -1.130 -2.314 -3.485", "H 0.617 -3.964 -3.482", "H -0.625 0.029 1.095", "H -2.404 -2.145 -1.005", "H -1.136 -2.862 0.964", "H -3.015 -1.333 1.207", "H -1.370 0.410 -0.318", "H 1.326 -1.264 3.981", "H 1.674 -0.949 2.360", "H 0.581 0.049 3.158", "H 2.245 0.071 3.573", "H 0.283 1.999 1.824", "H 1.183 1.988 0.573", "H -2.085 1.573 2.328", "H -2.932 2.882 2.392", "H -2.761 1.948 0.278", "H -3.333 1.532 -1.107"], "saddle 3": ["F 1.169 -0.964 -1.913", "Si -0.422 -0.702 -1.804", "N -0.888 0.622 -2.764", "Si -2.433 0.940 -3.489", "N -1.149 -1.098 -0.316", "Si -2.364 -2.322 -0.038", "N 0.633 1.218 -0.293", "Si -0.419 2.604 -0.144", "F -0.954 -1.994 -2.669", "F 0.989 -0.581 3.333", "N 3.083 0.686 2.433", "O -1.033 0.570 2.170", "O 3.336 -1.086 0.206", "O 1.148 -2.278 1.343", "H -0.174 1.335 -2.917", "H -2.424 0.745 -4.963", "H -2.844 2.340 -3.219", "H -3.408 0.001 -2.888", "H -1.106 -0.407 0.447", "H -3.555 -2.158 -0.910", "H -1.817 -3.682 -0.259", "H -2.781 -2.185 1.378", "H 0.837 0.722 0.574", "H -0.170 3.439 -1.346", "H -1.841 2.200 -0.131", "H -0.146 3.430 1.061", "H 1.520 1.409 -0.760", "H 2.225 0.217 2.870", "H 3.877 0.659 3.080", "H 3.316 0.162 1.561", "H 2.873 1.662 2.202", "H -1.840 0.361 2.662", "H -0.295 0.127 2.673", "H 2.566 -1.591 0.579", "H 2.994 -0.736 -0.632", "H 1.064 -1.678 2.134", "H 0.433 -1.983 0.747"], "the products' complex": ["F -2.251 0.161 -0.881", "Si -0.613 0.692 -0.708", "N -0.225 0.001 -2.241", "Si -1.302 -0.779 -3.342", "N -1.178 2.313 -0.403", "Si -2.737 2.919 -0.882", "N 0.439 -3.075 -0.262", "Si 1.631 -2.915 -1.521", "F 1.035 1.184 -0.460", "F -0.473 -0.281 0.626", "N 2.272 0.121 1.839", "O 0.764 1.437 3.826", "O -1.463 2.313 2.503", "O 1.681 -2.622 2.200", "H 0.734 0.120 -2.560", "H -2.437 0.079 -3.769", "H -0.516 -1.119 -4.558", "H -1.876 -2.041 -2.807", "H -0.221 -2.301 -0.164", "H -2.683 4.399 -0.742", "H -3.823 2.415 -0.007", "H -3.093 2.608 -2.290", "H 1.897 0.443 0.930", "H 2.414 -1.684 -1.265", "H 2.517 -4.102 -1.426", "H 1.090 -2.859 -2.904", "H -0.442 3.020 -0.382", "H 3.275 0.322 1.891", "H 1.770 0.633 2.602", "H 2.112 -0.907 1.950", "H 1.192 2.207 4.229", "H -0.031 1.800 3.358", "H -0.084 -3.953 -0.250", "H -1.353 2.317 1.521", "H -1.718 3.220 2.729", "H 2.441 -3.217 2.290", "H 1.254 -2.872 1.332"], "intermediate 3": ["F -1.340 -0.849 -0.046", "Si -1.141 0.819 0.488", "N 0.385 0.887 -0.573", "Si 0.134 1.172 -2.341", "N -2.606 1.216 -0.329", "Si -3.752 0.148 -1.063", "N -0.926 0.241 2.108", "Si -1.429 -1.304 2.724", "F -0.848 2.438 0.936", "F 2.256 -1.146 -0.367", "N 0.397 -2.959 -0.630", "O 2.489 2.733 0.111", "O 4.040 0.699 -0.881", "O 2.071 -0.369 2.205", "H 1.014 1.647 -0.230", "H -0.706 0.081 -2.864", "H 1.476 1.156 -2.958", "H -0.504 2.493 -2.490", "H -2.881 2.196 -0.288", "H -3.219 -0.562 -2.253", "H -4.278 -0.880 -0.128", "H -4.896 0.988 -1.508", "H -0.852 0.977 2.811", "H -0.564 -2.409 2.243", "H -2.835 -1.645 2.386", "H -1.313 -1.235 4.204", "H 0.972 0.026 -0.473", "H 0.358 -3.386 -1.561", "H -0.439 -2.372 -0.475", "H 1.240 -2.316 -0.546", "H 0.436 -3.698 0.079", "H 3.137 2.073 -0.246", "H 2.544 3.491 -0.490", "H 3.415 -0.051 -0.697", "H 4.836 0.500 -0.366", "H 2.196 -0.701 1.286", "H 1.133 -0.097 2.223"]}, "run_times": ["search by a learned potential (OrbMol-v2) plus a model of solvation (37 atoms): 815 s on 32 vCPUs (Intel Xeon).", "convergence of saddles, with the descents to their ends, by B3LYP-D4 in C-PCM water, in PySCF, 5 runs (37 atoms): 927 to 1,505 s each on 16 vCPUs (AMD EPYC).", "relaxation of the lowest candidates by B3LYP-D4 in C-PCM water, in PySCF, 5 runs (37 atoms): 654 to 900 s each on 16 vCPUs (AMD EPYC, Intel Xeon).", "vibrations by B3LYP-D4 in C-PCM water, in PySCF, 8 runs (37 atoms): 1,308 to 2,311 s each on 32 vCPUs (AMD EPYC).", "def2-TZVPD single points in PySCF, in four functionals in SMD water, and in ωB97M-V also in C-PCM and a vacuum, 10 runs (37 atoms): 913 to 1,398 s each on 8 vCPUs (AMD EPYC, Intel Xeon).", "search by a learned potential (OrbMol-v2) plus a model of solvation, 4 runs (15 to 20 atoms): 138 to 483 s each on 16 vCPUs (AMD EPYC, Intel Xeon).", "relaxation of the lowest candidates by B3LYP-D4 in C-PCM water, in PySCF (20 atoms): 279 s on 8 vCPUs (AMD EPYC).", "vibrations by B3LYP-D4 in C-PCM water, in PySCF, 4 runs (15 to 20 atoms): 160 to 279 s each on 16 vCPUs (AMD EPYC).", "relaxation of the lowest candidates by B3LYP-D4 in C-PCM water, in PySCF, 6 runs (2 to 17 atoms): 12 to 290 s each on 4 vCPUs (AMD EPYC).", "def2-TZVPD single points in PySCF, in four functionals in SMD water, and in ωB97M-V also in C-PCM and a vacuum, 6 runs (2 to 20 atoms): 11 to 386 s each on 4 vCPUs (AMD EPYC).", "search by a learned potential (OrbMol-v2) plus a model of solvation, 2 runs (2 to 7 atoms): 11 to 22 s each on 4 vCPUs (AMD EPYC).", "vibrations by B3LYP-D4 in C-PCM water, in PySCF, 2 runs (2 to 7 atoms): 7 to 32 s each on 4 vCPUs (AMD EPYC)."]}